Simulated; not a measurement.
{"formula": "Mn7P4", "space_group": "P-6m2", "property": "magnetic ground state among collinear orders", "method": {"name": "r²SCAN", "program": "dft", "known_error": "On metals of V to Ni other than oxides and halides in our tests, it told rightly whether a magnet has a net moment or is an antiferromagnet in 82 of 96, made strong magnets' net moments 14% too large on average, and gave moments to 13 of 22 that have no magnetic order. Its competing phases and elements may have used any of our builds. Put on one zero, their energies agreed within 0.13 meV per atom in nine of ten, but about one magnetic run in fifty ended in another state."}, "notes": ["The moments are spins alone, and a site's is that within a sphere whose radius is about 0.4 of its atom's shortest bond.", "A label such as Mn1 counts that element's sites, in the structure's order.", "Plain r²SCAN's moments in the antiferromagnetic metals that we tested were about right where the measured ones are large, but 1 to 2 μB too high where those are about 2 μB or less. Plain r²SCAN also gives moments, small or large, to many metals that have no magnetic order.", "r²SCAN's large moments on Mn made several metals' volumes over 5% too large in our tests."], "caution": "Some of these results are doubtful; see the notes after them.", "structure": {"cell": {"a": 6.942, "c": 3.311}, "sites": [["Mn", "1a", 0, 0, 0], ["Mn", "3j", 0.5334, 0.4666, 0], ["Mn", "3k", 0.1998, 0.8002, 0.5], ["P", "1c", "1/3", "2/3", 0], ["P", "3k", 0.8227, 0.1773, 0.5]], "relaxed_in": "r²SCAN", "starting_structure": "a calculated one from the Alexandria database"}, "values": {"magnetic_order": "antiferromagnetic", "kind_of_order_is_decided_in_this_method": true, "net_moment_μB_per_formula_unit": 0.0, "site_moments_μB": {"Mn1": [3.95, -3.95], "Mn2": [2.72, -2.72, 2.68, -2.68], "Mn3": [2.46, -2.46, 2.27, -2.27], "P1": [0.14, -0.14], "P2": [0.14, -0.14, 0.0]}, "list_of_orders": [{"order": "the ground state's order (spins opposed in none of the Mn2–Mn3 pairs at 2.69 Å, 2/3 of the Mn2–Mn2 pairs at 2.78 Å and 1/3 of the Mn1–Mn3 pairs at 2.93 Å)", "energy_meV_per_magnetic_atom": -5.8}, {"order": "parallel spins", "energy_meV_per_magnetic_atom": 0}, {"order": "spins opposed in 1/3 of the Mn2–Mn3 pairs at 2.69 Å, none of the Mn2–Mn2 pairs at 2.78 Å and 1/3 of the Mn1–Mn3 pairs at 2.93 Å", "energy_meV_per_magnetic_atom": 14.5}, {"order": "spins opposed in all of the Mn2–Mn3 pairs at 2.69 Å, none of the Mn2–Mn2 pairs at 2.78 Å and all of the Mn1–Mn3 pairs at 2.93 Å", "energy_meV_per_magnetic_atom": 88}]}, "ground_state": {"method": "r²SCAN", "program": "dft", "energy_above_hull_meV_per_atom": 25}, "notes_on_the_results": {"notes": ["By their coarse meshes of k-points, the list's energies can be several meV off.", "Spins are parallel out to 2.69 Å, and opposed in 2/3 of the Mn2–Mn2 pairs at 2.78 Å and in none of the Mn3–Mn3 pairs at 2.78 Å. The spins form (100) layers 1.4 to 2.4 Å apart, three up and three down.", "This is the lowest state found from 29 collinear starts. The list's distances and energies, per Mn, are from rougher runs with fewer k-points, on the structure relaxed from parallel spins. With the two compared states relaxed and with the full k-points, this state lies 11.4 meV per Mn below parallel spins. The list leaves out further states, from +31 up.", "In its magnetic order, a distortion shifts atoms by up to 0.05 Å, which is averaged out in the structure that is given."]}}